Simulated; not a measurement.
{"series": "added Br, on bare Nb(110)", "what_changes": "the coverage", "about": "These values are gathered from the members' own records, and the series may have further members that aren't given here. A pair of members is compared in the methods that have both. The methods disagree on it if two put it in opposite orders, each by more than any stated margin, and it's otherwise too close to tell if one is within that margin. Signs are counted likewise. A percentage is null where the mean size is within the margin. Agreement between methods doesn't show that they're right.", "quantities": [{"quantity": "the mean energy of 1/2 Br₂(g) → Br(surface), in eV", "methods_and_checks": ["r²SCAN+rVV10, on the lowest structures that a search on learned potentials and DFT's relaxations found. A mean or a change counts from the starting surface. RPBE and rev-vdW-DF2 are single points on the r²SCAN+rVV10 structures and lattice, and of those only rev-vdW-DF2 has dispersion. The cell keeps the untreated lattice, so a modified layer can be strained. Energies have no zero-point, thermal or spin–orbit terms, and none is a barrier. Against measurements, r²SCAN+rVV10 overbound atoms on metals by a mean 12% of their bonds (28% for halogens), where RPBE erred by 5%, and its shifts of levels were off by 38%. Both missed our marks."], "members": [{"member": "1.1 per nm², or 1/12 for each (1×1) cell of the unreconstructed face", "note": "The added atoms lie on the surface, and break none of its back bonds.", "r²SCAN+rVV10": -3.55, "RPBE": -2.73, "rev-vdW-DF2": -3.19}, {"member": "3.3 per nm², or 1/4 for each (1×1) cell of the unreconstructed face", "note": "The added atoms lie on the surface, and break none of its back bonds.", "r²SCAN+rVV10": -3.57, "RPBE": -2.76, "rev-vdW-DF2": -3.22}, {"member": "4.3 per nm², or 1/3 for each (1×1) cell of the unreconstructed face", "note": "The added atoms lie on the surface, and break none of its back bonds.", "r²SCAN+rVV10": -3.5, "RPBE": -2.67, "rev-vdW-DF2": -3.16}, {"member": "6.5 per nm², or 1/2 for each (1×1) cell of the unreconstructed face", "note": "The added atoms lie on the surface, and break none of its back bonds.", "r²SCAN+rVV10": -3.38, "RPBE": -2.56, "rev-vdW-DF2": -3.06}, {"member": "9.8 per nm², or 3/4 for each (1×1) cell of the unreconstructed face", "note": "The added atoms lie on the surface, and break none of its back bonds. DFT also reached a lower structure, which doesn't count, as Br had come off it. The lowest that doesn't count lies 0.42 eV a cell below this one (2% of the first reaction's size).", "r²SCAN+rVV10": -2.86, "RPBE": -1.95, "rev-vdW-DF2": -2.54}, {"member": "13.0 per nm², or 1 for each (1×1) cell of the unreconstructed face", "note": "Back bonds broken in the cell: 6. Added atoms that lie beneath a neighbour: 1. Atoms other than H, N, O, S and halogens that lie over 1.2 Å from the starting places that they best match: 1 Nb (up to 5.1 Å; 1 lifted by over 1.5 Å, and at most 4.8).", "r²SCAN+rVV10": -2.45, "RPBE": -1.69, "rev-vdW-DF2": -2.16}], "agreement": {"margin": 0.03, "all methods": {"on_each_member's_sign": {"agree": 6, "disagree": 0}, "on_each_pair's_order": {"agree": 13, "disagree": 0, "too_close_to_tell": 2}}, "RPBE against r²SCAN+rVV10": {"on_each_member's_sign": {"agree": 6, "disagree": 0}, "on_each_pair's_order": {"agree": 14, "disagree": 0, "too_close_to_tell": 1}, "mean_difference": 0.825, "mean_absolute_difference_as_percent_of_the_mean_size": 25.6, "mean_absolute_difference_in_changes_between_members_as_percent_of_their_mean_size": 10.4}, "rev-vdW-DF2 against r²SCAN+rVV10": {"on_each_member's_sign": {"agree": 6, "disagree": 0}, "on_each_pair's_order": {"agree": 13, "disagree": 0, "too_close_to_tell": 2}, "mean_difference": 0.33, "mean_absolute_difference_as_percent_of_the_mean_size": 10.3, "mean_absolute_difference_in_changes_between_members_as_percent_of_their_mean_size": 5.9}}}, {"quantity": "the change of the work function, in eV", "methods_and_checks": [{"for": ["1.1 per nm², or 1/12 for each (1×1) cell of the unreconstructed face", "3.3 per nm², or 1/4 for each (1×1) cell of the unreconstructed face", "4.3 per nm², or 1/3 for each (1×1) cell of the unreconstructed face", "6.5 per nm², or 1/2 for each (1×1) cell of the unreconstructed face", "9.8 per nm², or 3/4 for each (1×1) cell of the unreconstructed face"], "about": "r²SCAN+rVV10, on the lowest structures that a search on learned potentials and DFT's relaxations found. A mean or a change counts from the starting surface. RPBE and rev-vdW-DF2 are single points on the r²SCAN+rVV10 structures and lattice, and of those only rev-vdW-DF2 has dispersion. The cell keeps the untreated lattice, so a modified layer can be strained. Energies have no zero-point, thermal or spin–orbit terms, and none is a barrier. Against measurements, r²SCAN+rVV10 overbound atoms on metals by a mean 12% of their bonds (28% for halogens), where RPBE erred by 5%, and its shifts of levels were off by 38%. Both missed our marks."}, {"for": ["13.0 per nm², or 1 for each (1×1) cell of the unreconstructed face"], "about": "r²SCAN+rVV10, on the lowest structures that a search on learned potentials and DFT's relaxations found. A mean or a change counts from the starting surface. RPBE and rev-vdW-DF2 are single points on the r²SCAN+rVV10 structures and lattice, and of those only rev-vdW-DF2 has dispersion. The cell keeps the untreated lattice, so a modified layer can be strained. Energies have no zero-point, thermal or spin–orbit terms, and none is a barrier. Against measurements, r²SCAN+rVV10 overbound atoms on metals by a mean 12% of their bonds (28% for halogens), where RPBE erred by 5%, and its shifts of levels were off by 38%. Both missed our marks. A rebuilt layer's shift of levels depends on the structure that its search ended in, which all the methods share. In 76 such layers a second search moved it by a mean 22% (0.24 eV) in r²SCAN+rVV10, and by up to 2 eV, with a change of sign. It moved 78 plain overlayers' shifts by a mean 4%, and seven of those by 0.05 to 0.5 eV."}], "members": [{"member": "1.1 per nm², or 1/12 for each (1×1) cell of the unreconstructed face", "r²SCAN+rVV10": -0.17, "RPBE": -0.14, "rev-vdW-DF2": -0.15}, {"member": "3.3 per nm², or 1/4 for each (1×1) cell of the unreconstructed face", "r²SCAN+rVV10": -0.44, "RPBE": -0.36, "rev-vdW-DF2": -0.37}, {"member": "4.3 per nm², or 1/3 for each (1×1) cell of the unreconstructed face", "r²SCAN+rVV10": -0.52, "RPBE": -0.42, "rev-vdW-DF2": -0.43}, {"member": "6.5 per nm², or 1/2 for each (1×1) cell of the unreconstructed face", "r²SCAN+rVV10": -0.61, "RPBE": -0.5, "rev-vdW-DF2": -0.52}, {"member": "9.8 per nm², or 3/4 for each (1×1) cell of the unreconstructed face", "r²SCAN+rVV10": -0.66, "RPBE": -0.6, "rev-vdW-DF2": -0.6}, {"member": "13.0 per nm², or 1 for each (1×1) cell of the unreconstructed face", "r²SCAN+rVV10": 0.32, "RPBE": 0.22, "rev-vdW-DF2": 0.05}], "agreement": {"margin": 0.03, "all methods": {"on_each_member's_sign": {"agree": 6, "disagree": 0}, "on_each_pair's_order": {"agree": 15, "disagree": 0}}, "RPBE against r²SCAN+rVV10": {"on_each_member's_sign": {"agree": 6, "disagree": 0}, "on_each_pair's_order": {"agree": 15, "disagree": 0}, "mean_difference": 0.0467, "mean_absolute_difference_as_percent_of_the_mean_size": 17.6, "mean_absolute_difference_in_changes_between_members_as_percent_of_their_mean_size": 20.3}, "rev-vdW-DF2 against r²SCAN+rVV10": {"on_each_member's_sign": {"agree": 6, "disagree": 0}, "on_each_pair's_order": {"agree": 15, "disagree": 0}, "mean_difference": 0.01, "mean_absolute_difference_as_percent_of_the_mean_size": 22.1, "mean_absolute_difference_in_changes_between_members_as_percent_of_their_mean_size": 32.1}}}, {"quantity": "the energy to take off Nb(g), in eV", "methods_and_checks": ["r²SCAN+rVV10. Each value is one local removal from the lowest structure that a search found, with ligands from within 5 Å. What stays behind was only relaxed, so a value is an upper bound, and can jump by several eV between members with the atom that was within reach and how well its hole heals. All the methods share those structures, so their agreement doesn't make such a jump a trend in etching. None has been checked against a measurement. RPBE and rev-vdW-DF2 are single points on the r²SCAN+rVV10 structures and lattice, and of those only rev-vdW-DF2 has dispersion. The cell keeps the untreated lattice, so a modified layer can be strained. Energies have no zero-point, thermal or spin–orbit terms, and none is a barrier."], "members": [{"member": "1.1 per nm², or 1/12 for each (1×1) cell of the unreconstructed face", "note": "Bonds cut: 6 Nb–Nb and 1 Nb–Br.", "r²SCAN+rVV10": 8.01, "RPBE": 7.45, "rev-vdW-DF2": 8.54}, {"member": "3.3 per nm², or 1/4 for each (1×1) cell of the unreconstructed face", "note": "Bonds cut: 6 Nb–Nb and 1 Nb–Br.", "r²SCAN+rVV10": 7.88, "RPBE": 7.31, "rev-vdW-DF2": 8.43}, {"member": "4.3 per nm², or 1/3 for each (1×1) cell of the unreconstructed face", "note": "Bonds cut: 6 Nb–Nb and 1 Nb–Br.", "r²SCAN+rVV10": 8.04, "RPBE": 7.45, "rev-vdW-DF2": 8.56}, {"member": "6.5 per nm², or 1/2 for each (1×1) cell of the unreconstructed face", "note": "Bonds cut: 6 Nb–Nb and 1 Nb–Br.", "r²SCAN+rVV10": 8.13, "RPBE": 7.53, "rev-vdW-DF2": 8.68}, {"member": "9.8 per nm², or 3/4 for each (1×1) cell of the unreconstructed face", "note": "Bonds cut: 6 Nb–Nb and 2 Nb–Br.", "r²SCAN+rVV10": 6.45, "RPBE": 5.8, "rev-vdW-DF2": 6.99}], "agreement": {"margin": 0.03, "all methods": {"on_each_member's_sign": {"agree": 5, "disagree": 0}, "on_each_pair's_order": {"agree": 9, "disagree": 0, "too_close_to_tell": 1}}, "RPBE against r²SCAN+rVV10": {"on_each_member's_sign": {"agree": 5, "disagree": 0}, "on_each_pair's_order": {"agree": 9, "disagree": 0, "too_close_to_tell": 1}, "mean_difference": -0.594, "mean_absolute_difference_as_percent_of_the_mean_size": 7.7, "mean_absolute_difference_in_changes_between_members_as_percent_of_their_mean_size": 6.0}, "rev-vdW-DF2 against r²SCAN+rVV10": {"on_each_member's_sign": {"agree": 5, "disagree": 0}, "on_each_pair's_order": {"agree": 9, "disagree": 0, "too_close_to_tell": 1}, "mean_difference": 0.538, "mean_absolute_difference_as_percent_of_the_mean_size": 7.0, "mean_absolute_difference_in_changes_between_members_as_percent_of_their_mean_size": 2.3}}}, {"quantity": "the energy to take off NbBr₃(g), in eV", "methods_and_checks": ["r²SCAN+rVV10. Each value is one local removal from the lowest structure that a search found, with ligands from within 5 Å. What stays behind was only relaxed, so a value is an upper bound, and can jump by several eV between members with the atom that was within reach and how well its hole heals. All the methods share those structures, so their agreement doesn't make such a jump a trend in etching. None has been checked against a measurement. RPBE and rev-vdW-DF2 are single points on the r²SCAN+rVV10 structures and lattice, and of those only rev-vdW-DF2 has dispersion. The cell keeps the untreated lattice, so a modified layer can be strained. Energies have no zero-point, thermal or spin–orbit terms, and none is a barrier."], "members": [{"member": "3.3 per nm², or 1/4 for each (1×1) cell of the unreconstructed face", "note": "Bonds cut: 6 Nb–Nb and 9 Nb–Br. It had none of its 3 ligands, and took 3 from other atoms.", "r²SCAN+rVV10": 9.7, "RPBE": 7.33, "rev-vdW-DF2": 9.28}, {"member": "4.3 per nm², or 1/3 for each (1×1) cell of the unreconstructed face", "note": "Bonds cut: 6 Nb–Nb and 9 Nb–Br. It had 1 of its 3 ligands, and took 2 from other atoms.", "r²SCAN+rVV10": 9.4, "RPBE": 6.94, "rev-vdW-DF2": 9.03}, {"member": "6.5 per nm², or 1/2 for each (1×1) cell of the unreconstructed face", "note": "Bonds cut: 7 Nb–Nb and 8 Nb–Br. It had 1 of its 3 ligands, and took 2 from other atoms. With the rest in its lowest known form it would be 8.35 eV in r²SCAN+rVV10.", "r²SCAN+rVV10": 8.68, "RPBE": 6.21, "rev-vdW-DF2": 8.46}, {"member": "9.8 per nm², or 3/4 for each (1×1) cell of the unreconstructed face", "note": "Bonds cut: 6 Nb–Nb and 10 Nb–Br. It had 3 of its 3 ligands, but by the net change it left 1 of those behind, and took 1 from other atoms. With the rest in its lowest known form it would be 4.42 eV in r²SCAN+rVV10.", "r²SCAN+rVV10": 4.59, "RPBE": 1.29, "rev-vdW-DF2": 4.34}, {"member": "13.0 per nm², or 1 for each (1×1) cell of the unreconstructed face", "note": "Bonds cut: 1 Nb–Br. It had 3 of its 3 ligands already.", "r²SCAN+rVV10": 1.07, "RPBE": 0.05, "rev-vdW-DF2": 1.02}], "agreement": {"margin": 0.03, "all methods": {"on_each_member's_sign": {"agree": 5, "disagree": 0}, "on_each_pair's_order": {"agree": 10, "disagree": 0}}, "RPBE against r²SCAN+rVV10": {"on_each_member's_sign": {"agree": 5, "disagree": 0}, "on_each_pair's_order": {"agree": 10, "disagree": 0}, "mean_difference": -2.32, "mean_absolute_difference_as_percent_of_the_mean_size": 34.7, "mean_absolute_difference_in_changes_between_members_as_percent_of_their_mean_size": 21.1}, "rev-vdW-DF2 against r²SCAN+rVV10": {"on_each_member's_sign": {"agree": 5, "disagree": 0}, "on_each_pair's_order": {"agree": 10, "disagree": 0}, "mean_difference": -0.262, "mean_absolute_difference_as_percent_of_the_mean_size": 3.9, "mean_absolute_difference_in_changes_between_members_as_percent_of_their_mean_size": 4.0}}}, {"quantity": "the energy to take off NbBr₅(g), in eV", "methods_and_checks": ["r²SCAN+rVV10. Each value is one local removal from the lowest structure that a search found, with ligands from within 5 Å. What stays behind was only relaxed, so a value is an upper bound, and can jump by several eV between members with the atom that was within reach and how well its hole heals. All the methods share those structures, so their agreement doesn't make such a jump a trend in etching. None has been checked against a measurement. RPBE and rev-vdW-DF2 are single points on the r²SCAN+rVV10 structures and lattice, and of those only rev-vdW-DF2 has dispersion. The cell keeps the untreated lattice, so a modified layer can be strained. Energies have no zero-point, thermal or spin–orbit terms, and none is a barrier."], "members": [{"member": "9.8 per nm², or 3/4 for each (1×1) cell of the unreconstructed face", "note": "Bonds cut: 6 Nb–Nb and 14 Nb–Br. It had 3 of its 5 ligands, and took 2 from other atoms. With the rest in its lowest known form it would be 6.46 eV in r²SCAN+rVV10.", "r²SCAN+rVV10": 6.98, "RPBE": 2.7, "rev-vdW-DF2": 6.16}, {"member": "13.0 per nm², or 1 for each (1×1) cell of the unreconstructed face", "note": "Bonds cut: 9 Nb–Br. It had 4 of its 5 ligands, but by the net change it left 1 of those behind, and took 2 from other atoms.", "r²SCAN+rVV10": 1.18, "RPBE": -1.34, "rev-vdW-DF2": 0.6}], "agreement": {"margin": 0.03, "all methods": {"on_each_member's_sign": {"agree": 1, "disagree": 1}, "on_each_pair's_order": {"agree": 1, "disagree": 0}}, "RPBE against r²SCAN+rVV10": {"on_each_member's_sign": {"agree": 1, "disagree": 1}, "on_each_pair's_order": {"agree": 1, "disagree": 0}, "mean_difference": -3.4, "mean_absolute_difference_as_percent_of_the_mean_size": 83.3, "mean_absolute_difference_in_changes_between_members_as_percent_of_their_mean_size": 30.3}, "rev-vdW-DF2 against r²SCAN+rVV10": {"on_each_member's_sign": {"agree": 2, "disagree": 0}, "on_each_pair's_order": {"agree": 1, "disagree": 0}, "mean_difference": -0.7, "mean_absolute_difference_as_percent_of_the_mean_size": 17.2, "mean_absolute_difference_in_changes_between_members_as_percent_of_their_mean_size": 4.1}}}]}